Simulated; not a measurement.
{"formula": "Tl2CeUS4", "space_group": "P2/m", "property": "band gap", "method": {"name": "HSE06, without phonons or spin–orbit coupling", "program": "dft", "known_error": "We have no test on such magnets, and in our tests on four magnetic dioxides of actinides HSE06 missed the measured gap by 0.3 eV on average."}, "notes": ["Whether the gap is direct is judged in the zone of the magnetic cell, which is twice as large as the crystal's primitive cell and folds its bands.", "Spin–orbit coupling, which is left out, splits a partly filled f shell, and may change this gap markedly.", "The remaining notes are on the crystal's structure and ground state.", "r²SCAN leaves the 4f electron of trivalent Ce at the Fermi level, which can make an insulator a metal. A partly filled 4f shell has several states in r²SCAN, and a calculation can end in one that is up to 0.1 eV per atom above the lowest.", "A partly filled 5f shell has several states in r²SCAN, and a calculation can end in one that is up to 0.1 eV per atom above the lowest, with another gap and another ranking of the magnetic orders.", "The ground state's moments on uranium are the spins alone, without the orbital moments that spin–orbit coupling brings. The real moments on uranium, and their order, may be quite different, or they may vanish.", "r²SCAN puts the filled 5f levels of uranium too high and the empty ones too low, so the real gap may be much wider than r²SCAN's.", "r²SCAN+rVV10 can choose the wrong magnetic order, or give one to a crystal that really has none."], "structure": {"cell": {"a": 7.178, "b": 4.143, "c": 7.809, "beta": 107.77}, "sites": [["Tl", "1a", 0, 0, 0], ["Tl", "1e", 0.5, 0.5, 0], ["Ce", "1f", 0, 0.5, 0.5], ["U", "1g", 0.5, 0, 0.5], ["S", "2m", 0.2403, 0, 0.7057], ["S", "2n", 0.2703, 0.5, 0.2957]], "relaxed_in": "r²SCAN+rVV10", "starting_structure": "a calculated one from the Alexandria database"}, "values": {"band_gap_eV": 1.42, "gap_type": "indirect", "least_direct_gap_eV": 1.48, "band_gap_with_spin_orbit_eV": null}, "ground_state": {"method": "r²SCAN+rVV10", "program": "dft", "energy_above_hull_meV_per_atom": 57, "band_gap_eV": 0.61, "band_gap_with_spin_orbit_eV": 0.46, "magnetic_order": "antiferromagnetic"}, "notes_on_the_results": {"notes": ["HSE06 with spin–orbit coupling isn't set up here for magnets. The change that the coupling makes in r²SCAN+rVV10 would leave a gap of 1.27 eV, but what it does to this partly filled shell there needn't hold in HSE06."]}, "run_times": {"this_property": ["HSE06 single point with band energies, with its SCF unconverged (16 atoms, 20 k-points, bands at 8 k-points, spin-polarised): 2.8 min on 16 vCPUs (Intel Xeon).", "HSE06 single point with band energies, 2 runs (16 atoms, 20 k-points, bands at 8 k-points, spin-polarised): 25 to 36 min each on 16 vCPUs (Intel Xeon).", "PBEsol+U single point, 2 runs (16 atoms, 6 k-points, spin-polarised): 26 s to 3.6 min each on 4 vCPUs (Intel Xeon).", "PBEsol+U search for the lowest filling of the orbitals (16 atoms, 6 k-points, spin-polarised, light settings): 3.0 min on 4 vCPUs (Intel Xeon).", "Together these used 17 vCPU-hours."]}}